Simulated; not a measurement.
{"formula": "Hf2InC", "space_group": "P6_3/mmc", "property": "relaxed structure and ground state", "method": {"name": "vdW-DF-cx", "program": "VASP 6.6.1", "in_general": "The crystal is relaxed with density functional theory in VASP, a plane-wave PAW code, using vdW-DF-cx, a nonlocal van der Waals functional, with spin. DFT starts from a learned potential's guess (PET-MAD or PET-OMat) where that lies near the starting structure, and from the starting structure too where the guess goes far. A few collinear magnetic orders are tried wherever a moment survives, and the relaxation keeps the starting symmetry unless such an order lowers it. All this is at 0 K, for perfectly ordered crystals, without zero-point energy, spin–orbit coupling or a Hubbard U. VASP gives the energies, forces and stresses, and our own optimiser moves the atoms and the cell, with the stress corrected for the finite cutoff."}, "structure": {"cell": {"a": 3.296, "c": 14.706}, "sites": [["Hf", "4f", "1/3", "2/3", 0.5828], ["In", "2c", "1/3", "2/3", 0.25], ["C", "2a", 0, 0, 0]], "relaxed_in": "vdW-DF-cx", "starting_structure": "a calculated one from the Materials Project", "before_relaxation": {"space_group": "P6_3/mmc", "cell": {"a": 3.31, "c": 14.773}, "sites": [["Hf", "4f", "1/3", "2/3", 0.5823], ["In", "2c", "1/3", "2/3", 0.25], ["C", "2a", 0, 0, 0]]}}, "values": {"volume_Å3_per_atom": 17.29, "density_g_per_cm3": 11.62, "formation_energy_eV_per_atom": -0.78, "band_gap_eV": 0.0, "magnetic_order": "none"}, "notes_on_the_results": {"notes": ["Relaxed Hf₂InC: space group P6_3/mmc, 8 atoms in the primitive cell, 17.29 Å³ per atom, 11.62 g/cm³", "Neighbours: Hf has 3 C at 2.26 Å, 9 Hf (3 at 3.09 and 6 at 3.30 Å) and 3 In at 3.11 Å. In has 6 Hf at 3.11 Å and 6 In at 3.30 Å [anticuboctahedron]. C has 6 Hf at 2.26 Å [CHf₆ octahedron, angles 86 to 94°].", "Formation energy: −0.780 eV per atom, from hcp Hf (space group P6_3/mmc), tetragonal In (space group I4/mmm) and graphite (space group P6_3/mmc).", "Magnetism: no moments. No lower state came from starting with parallel spins.", "Band gap (vdW-DF-cx): none, so it is a metal. The density of states at the Fermi level, averaged over about 0.1 eV, is 0.26 per eV per atom."]}, "run_times": {"this_calculation": ["VASP, vdW-DF-cx single point, 4 runs (8 atoms): from 49 s (300 k-points, light settings) to 1.8 min (300 k-points, spin-polarised, light settings) on 16 vCPUs, summing to 4.7 min.", "The learned potential PET-OMat, finite-difference Hessian to precondition DFT's relaxation, 2 runs (8 atoms): 8 to 9 s each on 4 vCPUs (AMD EPYC).", "VASP, vdW-DF-cx relaxation, 2 runs (8 atoms, 3 steps): 2.1 min (162 k-points) and 3.0 min (432 k-points) on 16 vCPUs (Intel Xeon).", "VASP, vdW-DF-cx single point with band energies (8 atoms, 432 k-points, bands at 96 k-points): 1.8 min on 16 vCPUs (AMD EPYC).", "Together these used 3.1 vCPU-hours."]}}